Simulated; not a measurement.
{"title": "H* + H* → H₂(g), at an adatom and the nearest rest atom (Ge–H and Ge–H) on Si(111)-2×2 with adatoms", "sort": "recombinative desorption", "process": "epitaxy on Si from the vapour, or its doping, pretreatment or contamination", "equation": "H* + H* → H₂(g)", "surface": "Si(111)-2×2 with adatoms: one adatom over a second-layer atom (the T4 site) and one rest atom in each 2×2 unit, as a model of the clean face's larger reconstruction. It is clean but for the reacting site. The site is an adatom and the nearest rest atom (Ge and Ge), which each bear H. In the equation, * marks a group on the surface.", "series": [{"series": "recombinative desorption, as the face changes (reaction: H* + H* → H₂(g); crystal: Si; cover of the other sites: none; site's atoms: Ge and Ge)", "what_changes": "the face", "here": "(111)-2×2 with adatoms, at an adatom and the nearest rest atom (Ge–H and Ge–H)"}, {"series": "recombinative desorption, as the site's atoms change (reaction: H* + H* → H₂(g); crystal: Si; face: (111)-2×2 with adatoms; cover of the other sites: none; site: an adatom and the nearest rest atom)", "what_changes": "the site's atoms", "here": "at an adatom and the nearest rest atom (Ge–H and Ge–H)"}, {"series": "recombinative desorption, as the reaction changes (crystal: Si; face: (111)-2×2 with adatoms; cover of the other sites: none; site: an adatom and the nearest rest atom; site's atoms: Ge and Ge)", "what_changes": "the reaction", "here": "H* + H* → H₂(g), at an adatom and the nearest rest atom (Ge–H and Ge–H)"}], "method": {"slab": "The slab has 8 atomic layers, and was built at the bulk's r²SCAN+rVV10 lattice constants. Its lowest two layers are held, as is the underside's ending of H. The top's reconstruction and cover were chosen, and weren't tested against others. For this record DFT relaxed all but the 36 held atoms of the slab's 113 (Ge₂Si₉₇H₁₄), in a periodic cell of 13.31 by 13.31 Å at 60° (1.54 nm²) that is 27.5 Å high.", "dft": "Plane-wave PAW DFT in our DFT code, with a cutoff of 510 eV (around which the plane waves fade out), a 2×2 mesh of k-points shifted from Γ by 0.5 and 0.5 of a step, Gaussian smearing of 0.02 eV and a dipole correction. Each gas is one molecule in a box, at the same cutoff. Structures were converged on r²SCAN+rVV10's own forces, to 0.03 eV/Å unless a doubt says otherwise, by our optimiser, in which a learned potential only chooses the next point. Each energy is then a single point with a search for lower electronic states, magnetic ones included. The values in HSE06-D3(BJ), rev-vdW-DF2 and RPBE are such single points on r²SCAN+rVV10's structures, and not those methods' own minima or saddles. RPBE has no dispersion term, so can put a state that dispersion binds, as it does a large adsorbed molecule, far too high.", "search": "Paths were searched with the potential PET-MAD (PET-MAD-S 1.6, learned from r²SCAN without spin), with D3(BJ) added. From 2 choices of reacting atoms it relaxed 96 poses with the bonds half made, tried to climb from 4 of them to saddles, and drove the bonds from 10 other starts, and found 7 paths, repeats included. One of the lowest paths was then tried in DFT. Each saddle has a negative curvature in DFT, and was followed down on both sides. A lower path, or another reaction altogether, may exist.", "zero_point_terms": "They are harmonic, from the vibrations of 13 atoms at and around the reacting bonds, with all the others held. Each is for r²SCAN+rVV10's own states, and needn't suit a method whose value is between others."}, "known_errors": ["This sort of step missed our check against measurements. Against 6 measured barriers to the desorption of H₂ from Si, Ge and diamond, and of HCl and HBr from Ge, with zero-point terms added and the lowest of our mechanisms for each, r²SCAN+rVV10 was off by 0.33 eV on average (15% of their mean size), and too high in 4. On the same structures the error was 0.34 eV (15%) in HSE06-D3(BJ), 0.43 eV (19%) in rev-vdW-DF2, 0.49 eV (21%) in RPBE. Of 8 differences over 0.3 eV between those cases, r²SCAN+rVV10 had the right sign in 8, and was off by 0.63 eV (39%) on average. Most of the references rest on desorption peaks with an assumed prefactor, and are uncertain by about 15%. The largest misses, on diamond, are each for one mechanism. ", "In 94 random steps of this kind, a second search with two to four times the tries found a path more than 0.1 eV lower, or one with no barrier, in 6, where barriers averaged 1.0 eV. Six slower ones hadn't ended, and neither search can find a mechanism that wasn't among its routes.", "On our structures, mostly of non-metals, VASP's single points repeated 133 of r²SCAN+rVV10's barriers to 0.008 eV on average (1% of their mean size), and 159 reaction energies to 0.012 eV (1%). A finer k-mesh moved such values by under 0.01 eV on average (under 1%), and by 0.17 eV at most.", "Energies are electronic ones, extrapolated to no smearing, with no zero-point, thermal or entropy terms and no spin–orbit coupling. They hold for this slab and coverage, and the slab's size wasn't varied for this case."], "doubts": ["Some of these results are doubtful; see the notes after them."], "reacting_bonds": {"site_and_mechanism": "the two groups join and leave", "bonds_to_form": ["H112–H113"], "bonds_to_break": ["Ge110–H112", "Ge3–H113"], "bonds_free_to_break_or_stay": ["Ge110–Si4"]}, "outcome": "One saddle was found on the path.", "values": [{"quantity": "barrier", "definition": "The energy of the saddle less that of the surface before the step. The path itself starts 0.25 eV above the latter, and no barrier between those two was calculated.", "eV": {"r²SCAN+rVV10": 1.79, "HSE06-D3(BJ)": 1.78, "rev-vdW-DF2": 1.77, "RPBE": 1.81}, "agreement": "The slab's 3 methods with dispersion span 0.02 eV, or 1% of r²SCAN+rVV10's value.", "zero_point_term_to_add_eV": {"r²SCAN+rVV10": -0.08}}, {"quantity": "reverse barrier", "definition": "The energy of the saddle less that of the path's end.", "eV": {"r²SCAN+rVV10": 0.67, "HSE06-D3(BJ)": 0.62, "rev-vdW-DF2": 0.74, "RPBE": 0.81}, "agreement": "The slab's 3 methods with dispersion span 0.12 eV, or 18% of r²SCAN+rVV10's value.", "zero_point_term_to_add_eV": {"r²SCAN+rVV10": 0.03}}, {"quantity": "reaction energy", "definition": "The energy of the products apart less that of the surface before the step. It's negative where the step releases energy. The surface after is the lowest of 2 relaxed forms.", "eV": {"r²SCAN+rVV10": 0.83, "HSE06-D3(BJ)": 0.96, "rev-vdW-DF2": 0.51, "RPBE": 0.45}, "agreement": "The slab's 3 methods with dispersion agree on the sign, and span 0.45 eV, or 54% of r²SCAN+rVV10's value. RPBE, without dispersion, has the same sign as r²SCAN+rVV10.", "zero_point_term_to_add_eV": {"r²SCAN+rVV10": -0.14}}, {"quantity": "reaction energy before anything leaves", "definition": "The energy of the path's end less that of the surface before the step.", "eV": {"r²SCAN+rVV10": 1.12, "HSE06-D3(BJ)": 1.16, "rev-vdW-DF2": 1.03, "RPBE": 0.99}, "agreement": "The slab's 3 methods with dispersion agree on the sign, and span 0.13 eV, or 12% of r²SCAN+rVV10's value. RPBE, without dispersion, has the same sign as r²SCAN+rVV10.", "zero_point_term_to_add_eV": {"r²SCAN+rVV10": -0.11}}, {"quantity": "desorption energy of what leaves", "definition": "The energy of the products apart less that of the path's end. It includes the surface's relaxation afterwards, and no barrier to it was searched for.", "eV": {"r²SCAN+rVV10": -0.29, "HSE06-D3(BJ)": -0.2, "rev-vdW-DF2": -0.52, "RPBE": -0.54}, "agreement": "The slab's 3 methods with dispersion agree on the sign, and span 0.32 eV, or 110% of r²SCAN+rVV10's value. RPBE, without dispersion, has the same sign as r²SCAN+rVV10.", "zero_point_term_to_add_eV": {"r²SCAN+rVV10": -0.03}}], "notes": ["HSE06-D3(BJ)'s values are less sure, since the program warned of the saddle and the path's end (dispersion reference change).", "RPBE's values are less sure, since the program warned of the saddle (changed order)."], "states": {"about": "All of these are r²SCAN+rVV10's, unless a key names another method. An atom's number is its place in the cell, and a bonded neighbour is any atom within about 1.3 times the sum of the covalent radii, which at a saddle can be a mere contact. Energies count from the surface before the step, with any arriving gas far away. An imaginary wavenumber is from DFT's curvature along a direction that the optimiser's model gave, so its size is a lower limit. Stiff vibrations are the harmonic ones above 1300 cm⁻¹, of the atoms around the reacting bonds alone. Bader's charges are left out where their basins were doubtful, and on a slab with covalent bonds between like atoms, where their signs can mislead. Löwdin's are on another scale, and are too positive by the electrons that their orbitals miss, as their mean shows. Atoms' moments are Hirshfeld's. A slab's gap and edges are those of the whole thin slab at its k-points, surface states and underside included, so they aren't the material's own. Those points omit Γ, so they can overstate even the slab's gap, and serve only to compare states. Where a molecule has no bound empty level, its LUMO is a state of its box. The dipole is the whole cell's, and is positive where its positive end is on top.", "in_order": [{"state": "the surface before the step", "is": "a minimum", "energy_eV": 0.0, "lengths_Å": {"H112–H113": 4.66, "Ge110–H112": 1.55, "Ge3–H113": 1.54, "Ge110–Si4": 2.52}, "stiff_vibrations_per_cm": [1989, 2060], "bonded_neighbours_Å": {"Ge3": "H113 1.54, Si15 2.37, Si14 2.37, Si17 2.37", "Si4": "Si16 2.36, Si13 2.41, Si18 2.41, Ge110 2.52", "Ge110": "H112 1.55, Si4 2.52, Si2 2.53, Si6 2.53, Si16 2.77", "H112": "Ge110 1.55", "H113": "Ge3 1.54"}, "loewdin_charges_e": {"Ge3": 0.03, "Si4": 0.05, "Ge110": 0.12, "H112": -0.02, "H113": -0.01, "mean of all atoms": 0.04}, "gap_eV": {"r²SCAN+rVV10": 0.73, "HSE06-D3(BJ)": 1.04}, "band_edges_from_the_vacuum_eV": {"r²SCAN+rVV10": {"highest_filled": -4.98, "lowest_empty": -4.26}, "HSE06-D3(BJ)": {"highest_filled": -5.11, "lowest_empty": -4.08}}, "dipole_e_Å": -0.1}, {"state": "the path's start", "is": "a minimum", "energy_eV": 0.25, "lengths_Å": {"H112–H113": 4.66, "Ge110–H112": 1.55, "Ge3–H113": 1.54, "Ge110–Si4": 2.52}}, {"state": "the saddle", "is": "a saddle", "energy_eV": 1.79, "lengths_Å": {"H112–H113": 0.89, "Ge110–H112": 1.88, "Ge3–H113": 1.98, "Ge110–Si4": 3.4}, "angles_deg": {"Ge110–H112–H113": 131, "Ge3–H113–H112": 159}, "imaginary_wavenumber_per_cm": 136, "stiff_vibrations_per_cm": [2016], "bonded_neighbours_Å": {"Ge3": "Si15 2.38, Si17 2.38, Si14 2.39", "Si4": "Si18 2.36, Si13 2.36, Si16 2.36", "Ge110": "H112 1.88, Si2 2.56, Si6 2.56, Si16 2.96", "H112": "H113 0.89, Ge110 1.88", "H113": "H112 0.89"}, "loewdin_charges_e": {"Ge3": -0.16, "Si4": -0.01, "Ge110": 0.03, "H112": -0.01, "H113": 0.07, "mean of all atoms": 0.04}, "moments_muB": {"cell": 0.0, "Si8": -0.56, "Si11": -0.56, "Si4": 0.4, "Si109": 0.33}, "gap_eV": {"r²SCAN+rVV10": 0.23, "HSE06-D3(BJ)": 0.49}, "dipole_e_Å": -0.11}, {"state": "the path's end", "is": "a minimum", "energy_eV": 1.12, "lengths_Å": {"H112–H113": 0.74, "Ge110–H112": 4.36, "Ge3–H113": 3.63, "Ge110–Si4": 2.6}, "stiff_vibrations_per_cm": [4378], "bonded_neighbours_Å": {"Ge3": "Si15 2.41, Si17 2.41, Si14 2.41", "Si4": "Si16 2.36, Si18 2.38, Si13 2.38, Ge110 2.60", "Ge110": "Si6 2.60, Si4 2.60, Si2 2.60, Si16 2.68", "H112": "H113 0.74", "H113": "H112 0.74"}, "loewdin_charges_e": {"Ge3": -0.22, "Si4": 0.01, "Ge110": 0.03, "H112": 0.04, "H113": 0.03, "mean of all atoms": 0.04}, "moments_muB": {"cell": 0.0, "Si8": -0.55, "Si11": -0.55, "Si109": 0.32, "Ge110": 0.22}, "gap_eV": {"r²SCAN+rVV10": 0.2, "HSE06-D3(BJ)": 0.45}, "dipole_e_Å": -0.12}, {"state": "the surface after the step", "is": "a minimum", "lengths_Å": {"Ge110–Si4": 2.56}, "bonded_neighbours_Å": {"Ge3": "Si15 2.42, Si14 2.42, Si17 2.42", "Si4": "Si16 2.38, Si13 2.39, Si18 2.39, Ge110 2.56", "Ge110": "Si16 2.49, Si4 2.56, Si2 2.57, Si6 2.57"}, "loewdin_charges_e": {"Ge3": -0.21, "Si4": 0.08, "Ge110": 0.08, "mean of all atoms": 0.04}, "gap_eV": {"r²SCAN+rVV10": 0.74, "HSE06-D3(BJ)": 1.05}, "band_edges_from_the_vacuum_eV": {"r²SCAN+rVV10": {"highest_filled": -5.09, "lowest_empty": -4.35}, "HSE06-D3(BJ)": {"highest_filled": -5.2, "lowest_empty": -4.15}}, "dipole_e_Å": -0.2}, {"state": "the leaving gas", "is": "a molecule of H₂", "lengths_Å": {"H112–H113": 0.74}, "stiff_vibrations_per_cm": [4431], "bonded_neighbours_Å": {"H112": "H113 0.74", "H113": "H112 0.74"}, "loewdin_charges_e": {"H112": 0.04, "H113": 0.04, "mean of all atoms": 0.04}, "homo_lumo_gap_eV": {"r²SCAN+rVV10": 10.91, "HSE06-D3(BJ)": 11.49}}]}, "structures": {"about": "Positions in Å of the reacting groups and the atoms that hold them, with the vacuum along +z. The slab is periodic in its plane, so two bonded atoms may be printed a cell apart. The minima and saddles are r²SCAN+rVV10's.", "the path's start": "Si2 8.99 0.19 17.65; Ge3 5.54 1.92 17.79; Si4 11.98 1.92 17.66; Si6 8.99 3.66 17.65; Si13 13.30 0.01 17.06; Si14 6.67 -0.02 17.04; Si15 3.31 1.92 17.03; Si16 9.98 1.92 16.40; Si17 6.67 3.86 17.04; Si18 13.30 3.84 17.06; Ge110 9.98 1.92 19.19; H112 9.98 1.92 20.74; H113 5.54 1.92 19.33", "the saddle": "Si2 8.85 0.16 17.73; Ge3 5.58 1.91 18.03; Si4 12.15 1.92 17.65; Si6 8.86 3.68 17.73; Si13 13.36 -0.01 17.02; Si14 6.61 0.03 16.98; Si15 3.40 1.89 17.06; Si16 10.00 1.92 16.66; Si17 6.62 3.78 16.98; Si18 13.33 3.85 16.98; Ge110 9.32 1.92 19.53; H112 7.52 1.92 20.09; H113 6.77 1.92 19.62", "the path's end": "Si2 8.91 0.13 17.64; Ge3 5.56 1.92 18.27; Si4 12.05 1.91 17.66; Si6 8.92 3.72 17.64; Si13 13.33 0.00 17.04; Si14 6.59 0.09 17.06; Si15 3.47 1.90 17.07; Si16 9.98 1.92 16.53; Si17 6.61 3.72 17.06; Si18 13.30 3.84 17.02; Ge110 9.96 1.93 19.20; H112 7.29 5.03 20.69; H113 6.93 4.40 20.54"}, "notes_on_the_results": {"doubts": ["The products apart lie below the path's end, so the surface or the molecule has rearranged, and the desorption energy is no plain binding energy.", "The program warned of the electronic state or energy of the saddle (changed order)."]}, "run_times": ["relaxations with the learned potential PET-MAD and D3(BJ) (113 atoms): 44 s on 8 vCPUs (AMD EPYC).", "search for the step's paths with the learned potential PET-MAD and D3(BJ) (113 atoms): 851 s on 16 vCPUs (AMD EPYC).", "r²SCAN+rVV10 relaxation in our DFT code, with the learned potential PET-MAD choosing the steps, 3 runs (111 to 113 atoms): 90 to 219 s each on 16 vCPUs (AMD EPYC).", "r²SCAN+rVV10 single point in our DFT code, with a search for lower electronic states, 7 runs (111 to 113 atoms): 210 to 658 s each on 16 vCPUs (AMD EPYC).", "r²SCAN+rVV10 search for saddles and their ends in our DFT code, with the learned potential PET-MAD choosing the steps (113 atoms): 4,040 s on 16 vCPUs (AMD EPYC).", "r²SCAN+rVV10 relaxation of a molecule in our DFT code, with the learned potential PET-MAD choosing the steps (2 atoms): 38 s on 8 vCPUs (Intel Xeon).", "r²SCAN+rVV10 single point of a molecule in our DFT code, with a search for lower electronic states (2 atoms): 56 s on 8 vCPUs (Intel Xeon).", "rev-vdW-DF2 single point of a molecule in our DFT code, with a search for lower electronic states (2 atoms): 15 s on 8 vCPUs (AMD EPYC).", "RPBE single point of a molecule in our DFT code, with a search for lower electronic states (2 atoms): 9 s on 8 vCPUs (AMD EPYC).", "HSE06-D3(BJ) single point of a molecule in our DFT code, with a search for lower electronic states (2 atoms): 14 s on 8 vCPUs (AMD EPYC).", "rev-vdW-DF2 single point in our DFT code, with a search for lower electronic states (113 atoms): 144 s on 16 vCPUs (AMD EPYC).", "RPBE single point in our DFT code, with a search for lower electronic states (113 atoms): 85 s on 16 vCPUs (AMD EPYC).", "HSE06-D3(BJ) single point in our DFT code, with a search for lower electronic states (113 atoms): 24 s on one H200.", "rev-vdW-DF2 single points on 3 structures in our DFT code, with a search for lower electronic states (113 atoms): 821 s on 16 vCPUs (AMD EPYC).", "RPBE single points on 3 structures in our DFT code, with a search for lower electronic states (113 atoms): 619 s on 16 vCPUs (AMD EPYC).", "HSE06-D3(BJ) single points on 3 structures in our DFT code, with a search for lower electronic states (113 atoms): 65 s on one H200.", "r²SCAN+rVV10 force constants by finite differences in our DFT code, 4 runs (111 to 113 atoms): 902 to 7,106 s each on 16 vCPUs (AMD EPYC).", "r²SCAN+rVV10 force constants by finite differences in our DFT code (2 atoms): 29 s on 8 vCPUs (AMD EPYC)."]}